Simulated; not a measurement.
{"material": "amorphous SiO₂/largely crystalline HfO₂ with an oxide layer of 50% Ba and 50% Mg, at 10.9×10¹⁴ cations/cm²", "family": "thinner and thicker dipole layers between amorphous silica and largely crystalline hafnia", "design": {"dopant": "Ba", "codopant": "Mg", "share": 50, "cations": 12}, "added_cations_1e14_per_cm2": {"Ba": 5.44, "Mg": 5.44}, "method": "Learned potentials made this structure. NEP89 quenched the two films, and PET-MAD relaxed them, and then, with every mass set to 25 u, melted the middle of the stack at 5000 K, held it at 3200 K for 4.5 ps, cooled it to 1400 K in 9 ps and then to 100 K, and relaxed it. r²SCAN at 500 eV (PAW, Γ point, dipole correction) then relaxed it for up to 12 steps, towards 0.12 eV/Å. Atoms tagged 0 stayed where the potentials put them, and those tagged 2 moved as one body. The undoped stacks' and crystalline oxides' values were calculated beforehand in the DFT code, with the same PAW files. A threshold shift is the vacuum step of a blank, which is the same stack with a layer of HfO₂, less this stack's. The blank's layer has as many cations as this one. What HSE06 adds to the blank is taken from a blank with eight. No cell was tested for whether bonds still join the silica to the hafnia.", "check_against_measurements": "At this dose the method failed its check. With La, Al and Y, mean shifts from the blank were 0.37 V off, where predicting no shift gives 0.29, though the three came out in the measured order. From the stack with no layer, which wasn't the check's zero, they were 0.20 V off. The measured values were interpolated or scaled from other doses, and the other elements and quantities are unchecked at this one. No measured shift was compared for Ba. Measured with Mg alone, in other stacks: −0.2 V (Ritzenthaler et al., ICICDT 2015) and −0.5 V (Sato et al., VLSI Symposium 2008), both at unknown doses.", "limits": "There is no silicon channel, gate metal or fixed charge, and the layer was put at the interface by hand. The potentials have no explicit long-range electrostatics. PET-MAD's energies favour large dipoles more than r²SCAN's do, so it probably exaggerates differences between layers. The slab's free faces can set its gap. The melt's height is fixed by an assumed volume for each oxide, which the added thickness mostly repeats.", "note": "This is one small glass. Its step scatters from glass to glass by 0.6 to 1.2 V, depending on the layer, so only the mean of many is a prediction. A state's shares are as the DFT code divides it among the atoms, and another division would give other shares.", "zero_of_the_shifts": "The blank only adds HfO₂ to HfO₂, which should shift nothing, yet its vacuum step lies 0.41 ± 0.05 V from that of the stack with no layer, for an unknown cause. So the zero of these shifts is unsure by about that much, and those from the blank were mostly more negative than the measured ones.", "threshold_shift_of_all_cells_V": {"mean": -1.386, "standard_error": 0.094, "cells": 127, "mean_from_the_stack_with_no_layer": -0.976}, "r2SCAN": {"vacuum_step_hafnia_less_silica_eV": 0.042, "slab_gap_eV": 3.62, "highest_filled_state_shares": {"O": 0.95, "Si": 0.0, "Hf": 0.05, "Mg": 0.0, "Ba": 0.0}, "lowest_empty_state_shares": {"O": 0.59, "Si": 0.15, "Hf": 0.01, "Mg": 0.17, "Ba": 0.08}, "threshold_shift_V": -2.171, "largest_force_left_eV_per_angstrom": 0.1, "dopants": {"Ba": {"effective_coordination_number": 5.92, "oxygen_bond_angstrom": 2.725, "share_of_its_oxygens_on_Si": 0.52, "share_of_its_oxygens_on_Hf": 0.59}, "Mg": {"effective_coordination_number": 3.89, "oxygen_bond_angstrom": 2.017, "share_of_its_oxygens_on_Si": 0.62, "share_of_its_oxygens_on_Hf": 0.38}}, "Si_O_Si_bridges": 40, "oxygens_on_one_Si": 16, "O_O_bonds": 0}, "structure_from_the_learned_potentials": {"cell_angstrom": [10.5, 10.5, 30.0], "elements": "O Si O O O O O O O O O O O Si Si Si O O Si Si O O O O Si Si O Si Si O Si O Si O O O O Si O Si Si O O O Si O O O O O Si O O O O O O O Si O Si O Si O O Si Si Si Si O O O O Hf O O O Hf O O O Hf O O Hf O O Hf Hf O O Hf O O O O Hf O O O O Hf Hf O Hf O Hf Hf O Hf O O O Hf O O Hf O O Hf O O O Hf Hf O Hf O O O O Hf Hf O O Hf O O O O O Hf O O O O O Mg O O Ba O Ba Ba O O Ba Mg O Mg Ba O O Mg Mg Ba Mg O", "tags": "100110001110111100110010000011100110110001111101011010011110000111001100121121222111221122211111122121222221211212221121221121112212211221112221111111111111111111111111", "positions_angstrom": [[7.394, 8.246, 15.617], [8.002, 7.991, 5.993], [7.133, 3.147, 7.364], [7.734, 6.751, 9.575], [3.128, 8.295, 9.772], [8.863, 3.274, 5.456], [6.727, 7.056, 5.606], [1.797, 2.548, 8.443], [0.682, 3.971, 12.78], [4.053, 3.913, 11.56], [5.301, 0.273, 16.205], [3.029, 1.208, 6.529], [8.153, 10.25, 11.242], [6.726, 6.861, 15.144], [9.894, 3.864, 11.748], [4.331, 6.956, 13.178], [7.755, 9.486, 5.331], [6.931, 1.698, 5.107], [5.479, 4.523, 11.724], [1.379, 0.442, 11.225], [6.109, 5.636, 7.739], [7.339, 0.576, 7.467], [10.452, 3.471, 10.246], [2.779, 5.827, 8.344], [5.842, 5.8, 6.152], [6.678, 1.872, 8.234], [9.803, 2.257, 7.912], [6.895, 0.259, 5.909], [3.979, 9.715, 9.709], [3.096, 6.038, 13.64], [4.078, 10.4, 17.174], [10.271, 7.116, 8.124], [10.006, 3.238, 6.593], [8.916, 8.054, 12.383], [7.096, 1.715, 9.76], [5.298, 10.439, 5.911], [6.392, 4.672, 10.331], [6.781, 0.514, 10.804], [10.113, 4.796, 7.039], [2.876, 5.554, 6.745], [8.895, 7.682, 8.782], [5.49, 10.061, 10.355], [8.846, 2.687, 12.292], [6.425, 1.312, 12.16], [9.379, 9.144, 11.343], [0.429, 0.944, 10.001], [8.03, 8.326, 7.578], [2.422, 6.26, 10.928], [1.516, 6.285, 6.16], [1.497, 1.262, 12.539], [7.376, 2.447, 12.973], [4.183, 9.732, 8.076], [7.599, 6.147, 14.022], [0.881, 2.665, 5.944], [4.234, 6.1, 6.021], [5.466, 6.124, 12.247], [0.554, 9.479, 11.625], [2.859, 0.073, 10.549], [3.318, 6.639, 9.644], [3.01, 3.944, 6.551], [10.464, 6.344, 6.7], [6.355, 4.455, 5.337], [4.367, 0.51, 7.114], [9.203, 5.278, 11.753], [9.498, 8.712, 9.806], [6.322, 5.921, 9.294], [2.219, 2.569, 6.863], [7.271, 3.165, 5.751], [0.348, 2.333, 9.177], [4.946, 6.676, 9.682], [9.401, 7.14, 5.694], [5.075, 1.674, 8.017], [2.124, 2.111, 19.203], [9.137, 10.134, 24.465], [7.237, 2.142, 21.219], [0.506, 7.561, 21.318], [5.636, 8.67, 23.072], [9.237, 7.409, 20.364], [2.137, 0.893, 22.885], [2.137, 3.418, 23.073], [7.387, 0.927, 24.841], [3.651, 8.653, 19.421], [0.646, 3.868, 17.892], [0.102, 5.549, 19.877], [7.386, 7.552, 23.362], [3.885, 6.178, 24.833], [5.426, 7.654, 19.054], [2.005, 2.661, 16.768], [2.137, 10.135, 24.466], [3.888, 8.986, 24.893], [9.135, 0.887, 22.882], [5.543, 0.781, 20.687], [7.525, 5.621, 19.59], [9.201, 0.978, 18.387], [0.441, 1.771, 21.152], [7.155, 10.315, 20.23], [7.161, 3.578, 19.67], [3.887, 0.928, 24.836], [2.137, 8.668, 23.074], [3.574, 3.864, 17.618], [5.637, 6.144, 22.88], [0.566, 3.466, 19.867], [3.886, 2.303, 23.366], [9.136, 3.413, 23.077], [5.637, 4.887, 24.462], [7.384, 3.737, 24.892], [3.885, 7.554, 23.363], [2.264, 0.723, 20.778], [7.386, 8.986, 24.888], [3.864, 3.374, 19.514], [3.838, 2.081, 21.212], [0.388, 3.734, 24.892], [7.506, 3.508, 17.71], [5.638, 10.136, 24.465], [9.138, 8.665, 23.074], [0.384, 6.176, 24.842], [8.942, 0.779, 20.367], [1.888, 9.743, 19.559], [9.14, 6.137, 22.881], [1.957, 6.31, 20.738], [2.131, 6.142, 22.883], [3.887, 3.737, 24.891], [7.425, 7.582, 21.264], [0.142, 5.978, 17.72], [0.386, 7.548, 23.367], [0.266, 2.106, 15.873], [5.849, 6.521, 20.598], [9.268, 7.351, 18.33], [0.387, 8.984, 24.893], [7.386, 6.178, 24.833], [5.568, 2.27, 19.207], [2.136, 4.886, 24.465], [7.386, 2.3, 23.367], [2.34, 4.374, 20.511], [5.274, 4.634, 20.216], [0.387, 2.3, 23.366], [5.636, 3.42, 23.071], [3.97, 9.973, 21.054], [1.01, 7.01, 16.342], [9.532, 9.368, 20.122], [5.639, 0.894, 22.884], [9.137, 4.885, 24.465], [0.384, 0.925, 24.837], [3.837, 7.233, 21.132], [3.507, 8.87, 17.234], [7.376, 1.896, 14.458], [5.238, 7.36, 14.5], [2.21, 8.158, 11.574], [2.647, 3.217, 15.047], [2.792, 0.822, 16.863], [3.539, 6.376, 16.465], [6.451, 3.788, 12.811], [6.101, 9.9, 14.018], [7.191, 9.43, 17.851], [3.864, 8.362, 12.557], [2.344, 7.018, 18.924], [0.57, 9.645, 17.468], [2.478, 4.733, 12.263], [9.127, 3.111, 19.879], [7.764, 6.435, 12.114], [10.144, 6.224, 14.246], [4.658, 10.432, 18.729], [6.258, 5.871, 16.344], [1.122, 2.433, 14.013], [7.705, 5.53, 17.561], [5.615, 3.075, 15.909], [9.331, 2.736, 17.187], [9.329, 5.191, 16.536]]}, "structure_after_r2SCAN": {"cell_angstrom": [10.5, 10.5, 30.0], "elements": "O Si O O O O O O O O O O O Si Si Si O O Si Si O O O O Si Si O Si Si O Si O Si O O O O Si O Si Si O O O Si O O O O O Si O O O O O O O Si O Si O Si O O Si Si Si Si O O O O Hf O O O Hf O O O Hf O O Hf O O Hf Hf O O Hf O O O O Hf O O O O Hf Hf O Hf O Hf Hf O Hf O O O Hf O O Hf O O Hf O O O Hf Hf O Hf O O O O Hf Hf O O Hf O O O O O Hf O O O O O Mg O O Ba O Ba Ba O O Ba Mg O Mg Ba O O Mg Mg Ba Mg O", "tags": "100110001110111100110010000011100110110001111101011010011110000111001100121121222111221122211111122121222221211212221121221121112212211221112221111111111111111111111111", "positions_angstrom": [[7.74, 8.274, 15.616], [8.002, 7.991, 5.993], [7.133, 3.147, 7.364], [7.751, 6.732, 9.54], [3.188, 8.268, 9.791], [8.863, 3.274, 5.456], [6.727, 7.056, 5.606], [1.797, 2.548, 8.443], [0.768, 3.968, 12.791], [4.172, 3.948, 11.652], [5.707, 0.255, 16.309], [3.029, 1.208, 6.529], [8.171, 10.265, 11.239], [6.993, 6.899, 15.235], [9.996, 3.912, 11.742], [4.577, 7.003, 13.224], [7.755, 9.486, 5.331], [6.931, 1.698, 5.107], [5.608, 4.543, 11.735], [1.38, 0.428, 11.256], [6.109, 5.636, 7.739], [7.339, 0.576, 7.467], [10.514, 3.517, 10.224], [2.779, 5.827, 8.344], [5.842, 5.8, 6.152], [6.678, 1.872, 8.234], [9.803, 2.257, 7.912], [6.895, 0.259, 5.909], [3.998, 9.709, 9.721], [3.348, 6.095, 13.711], [4.424, 10.498, 17.244], [10.271, 7.116, 8.124], [10.006, 3.238, 6.593], [8.893, 8.103, 12.449], [7.114, 1.727, 9.752], [5.298, 10.439, 5.911], [6.444, 4.624, 10.296], [6.801, 0.541, 10.813], [10.113, 4.796, 7.039], [2.876, 5.554, 6.745], [8.895, 7.682, 8.782], [5.504, 10.102, 10.348], [8.953, 2.706, 12.23], [6.499, 1.368, 12.164], [9.384, 9.139, 11.364], [0.448, 0.967, 10.03], [8.03, 8.326, 7.578], [2.494, 6.237, 10.992], [1.516, 6.285, 6.16], [1.504, 1.22, 12.593], [7.502, 2.483, 12.944], [4.183, 9.732, 8.076], [7.808, 6.048, 14.167], [0.881, 2.665, 5.944], [4.234, 6.1, 6.021], [5.684, 6.15, 12.262], [0.561, 9.467, 11.634], [2.863, 0.035, 10.58], [3.343, 6.601, 9.673], [3.01, 3.944, 6.551], [10.464, 6.344, 6.7], [6.355, 4.455, 5.337], [4.367, 0.51, 7.114], [9.32, 5.335, 11.766], [9.484, 8.695, 9.829], [6.352, 5.895, 9.295], [2.219, 2.569, 6.863], [7.271, 3.165, 5.751], [0.355, 2.343, 9.184], [4.966, 6.616, 9.71], [9.401, 7.14, 5.694], [5.075, 1.674, 8.017], [2.349, 2.195, 19.237], [9.376, 10.23, 24.53], [7.504, 2.265, 21.268], [0.76, 7.616, 21.388], [5.876, 8.766, 23.136], [9.474, 7.412, 20.49], [2.376, 0.989, 22.95], [2.377, 3.515, 23.138], [7.627, 1.024, 24.906], [3.87, 8.758, 19.5], [0.94, 4.004, 17.919], [0.333, 5.591, 19.977], [7.625, 7.648, 23.426], [4.124, 6.274, 24.897], [5.623, 7.703, 19.126], [2.235, 2.783, 16.772], [2.376, 10.232, 24.531], [4.127, 9.082, 24.957], [9.374, 0.984, 22.947], [5.779, 0.873, 20.753], [7.81, 5.665, 19.705], [9.377, 0.814, 18.43], [0.682, 1.897, 21.22], [7.382, 10.391, 20.336], [7.412, 3.634, 19.708], [4.126, 1.024, 24.901], [2.376, 8.765, 23.139], [3.829, 3.953, 17.624], [5.877, 6.241, 22.945], [0.823, 3.554, 19.897], [4.126, 2.399, 23.43], [9.376, 3.51, 23.141], [5.876, 4.983, 24.526], [7.623, 3.834, 24.956], [4.125, 7.65, 23.428], [2.495, 0.831, 20.846], [7.625, 9.082, 24.953], [4.111, 3.451, 19.535], [4.079, 2.183, 21.249], [0.627, 3.831, 24.956], [7.763, 3.589, 17.734], [5.877, 10.233, 24.53], [9.378, 8.761, 23.138], [0.623, 6.272, 24.906], [9.182, 0.774, 20.446], [2.12, 9.866, 19.607], [9.38, 6.234, 22.945], [2.21, 6.38, 20.813], [2.37, 6.238, 22.947], [4.127, 3.833, 24.956], [7.641, 7.651, 21.325], [0.43, 6.118, 17.791], [0.626, 7.644, 23.431], [0.484, 1.981, 16.081], [6.067, 6.586, 20.677], [9.535, 7.433, 18.455], [0.627, 9.081, 24.958], [7.626, 6.275, 24.898], [5.821, 2.354, 19.234], [2.376, 4.982, 24.529], [7.625, 2.397, 23.432], [2.611, 4.458, 20.539], [5.517, 4.713, 20.222], [0.626, 2.396, 23.43], [5.876, 3.516, 23.136], [4.198, 10.073, 21.118], [1.265, 7.157, 16.387], [9.748, 9.398, 20.321], [5.879, 0.99, 22.949], [9.376, 4.981, 24.53], [0.624, 1.022, 24.902], [4.065, 7.33, 21.2], [3.73, 9.021, 17.301], [7.57, 1.926, 14.423], [5.528, 7.41, 14.517], [2.368, 8.148, 11.654], [2.609, 3.405, 14.996], [3.262, 1.054, 16.854], [3.807, 6.497, 16.561], [6.618, 3.842, 12.802], [6.499, 9.934, 14.082], [7.479, 9.354, 17.984], [4.074, 8.374, 12.558], [2.546, 7.114, 18.987], [0.888, 9.772, 17.439], [2.628, 4.725, 12.456], [9.403, 3.056, 19.684], [7.856, 6.4, 12.279], [10.354, 6.281, 14.341], [4.95, 10.505, 18.814], [6.499, 6.028, 16.505], [1.14, 2.422, 14.074], [8.003, 5.611, 17.649], [5.924, 3.062, 16.059], [9.556, 2.608, 17.474], [9.61, 5.396, 16.59]]}, "run_times": ["melt and quench of 2 cells with the learned potential PET-MAD, 64 runs (168 atoms): 2,081 to 5,093 s each on 4 vCPUs (AMD EPYC, Intel Xeon).", "r²SCAN relaxation, 127 runs (168 atoms): 87 to 958 s each on 16 vCPUs (AMD EPYC, Intel Xeon).", "HSE06 single point, 4 runs (168 atoms): 447 to 773 s each on 16 vCPUs (AMD EPYC, Intel Xeon)."]}